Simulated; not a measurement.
{"formula": "CoFe(PO4)2", "space_group": "P1", "property": "effective masses", "method": {"name": "r²SCAN+U without spin–orbit coupling or phonons, as the bare bands' conductivity masses, averaged over each edge's carriers at 300 K", "program": "The DFT code and BoltzTraP2 26.3.1"}, "notes": ["A carrier's mass is the harmonic mean over directions.", "The distance to the next band is the least at one k-point, among the states within 0.1 eV of the edge.", "A density-of-states mass is that of one band with both spins which would hold as many carriers.", "The moments are held in their order, which a real crystal may have lost at 300 K. Another order, even of nearly the same energy, can halve or double a heavy mass.", "Values are capped at 50 mₑ. A heavier mass is only rough, and the interpolation's noise can make it far too light.", "These masses can depend strongly on the U, and with the same U two codes differed by a quarter in one of our tests. Real carriers in such a crystal may hop as small polarons, which are left out.", "Coordinates of k are in the reciprocal axes of the conventional cell.", "The remaining notes are on the crystal's structure and ground state.", "In our tests on oxides, the gap in r²SCAN with a U missed measured ones by 0.5 eV on average, and was about as often too wide as too narrow.", "r²SCAN+U can choose the wrong magnetic order, or give one to a crystal that really has none.", "With a U, an order of the d orbitals can distort a crystal far more than it really does."], "caution": "Some of these results are doubtful; see the notes after them.", "values": {"electron_mass_mₑ": 11, "electron_masses_by_direction_mₑ": {"at 5° from a": 4.9, "at 18° from the normal to the ab plane": 22, "at 19° from [1−1−1]": "over 50"}, "electron_density_of_states_mass_mₑ": 5.6, "effective_density_of_conduction_states_at_300_K_per_cm3": 3.4e+20, "conduction_bottom_at": "Γ", "distance_to_the_next_conduction_band_of_its_spin_eV": 0.55, "distance_to_the_conduction_bottom_of_the_other_spin_eV": 0.16, "hole_mass_mₑ": 3.9, "hole_masses_by_direction_mₑ": {"along [01−1]": 2.8, "at 20° from the normal to the bc plane": 3.2, "along [111]": 10}, "hole_density_of_states_mass_mₑ": 4.8, "effective_density_of_valence_states_at_300_K_per_cm3": 2.6e+20, "valence_top_at": "zone-boundary point k = (0.5, 0.5, 0.5)", "distance_to_the_next_valence_band_of_its_spin_eV": 0.01, "distance_to_the_valence_top_of_the_other_spin_eV": 0.01}, "structure": {"cell": {"a": 8.273, "b": 8.296, "c": 8.314, "alpha": 62.08, "beta": 62.14, "gamma": 62.23}, "sites": [["Co", "1a", 0, 0, 0], ["Co", "1a", 0.1445, 0.1454, 0.1435], ["Co", "1a", 0.6472, 0.6464, 0.6451], ["Fe", "1a", 0.2916, 0.2913, 0.2899], ["Fe", "1a", 0.5017, 0.5, 0.4994], ["Fe", "1a", 0.7927, 0.7926, 0.7903], ["P", "1a", 0.0988, 0.6943, 0.3942], ["P", "1a", 0.1949, 0.5993, 0.8949], ["P", "1a", 0.3954, 0.0971, 0.6932], ["P", "1a", 0.6006, 0.8968, 0.1934], ["P", "1a", 0.6945, 0.3967, 0.0958], ["P", "1a", 0.8975, 0.1942, 0.5974], ["O", "1a", 0.0413, 0.6431, 0.8173], ["O", "1a", 0.0521, 0.2065, 0.3945], ["O", "1a", 0.0853, 0.8971, 0.2392], ["O", "1a", 0.1424, 0.5382, 0.3208], ["O", "1a", 0.1524, 0.754, 0.9704], ["O", "1a", 0.2059, 0.396, 0.0493], ["O", "1a", 0.2392, 0.0828, 0.8952], ["O", "1a", 0.2544, 0.6526, 0.4684], ["O", "1a", 0.3235, 0.1395, 0.5362], ["O", "1a", 0.3972, 0.0498, 0.2046], ["O", "1a", 0.3991, 0.5854, 0.7412], ["O", "1a", 0.4681, 0.2539, 0.6517], ["O", "1a", 0.5394, 0.3214, 0.1374], ["O", "1a", 0.5511, 0.8948, 0.7075], ["O", "1a", 0.5876, 0.7418, 0.3959], ["O", "1a", 0.6492, 0.8204, 0.038], ["O", "1a", 0.6497, 0.4702, 0.2523], ["O", "1a", 0.7075, 0.5522, 0.8935], ["O", "1a", 0.7428, 0.3975, 0.5833], ["O", "1a", 0.7556, 0.973, 0.1536], ["O", "1a", 0.8204, 0.0403, 0.6405], ["O", "1a", 0.8952, 0.708, 0.5486], ["O", "1a", 0.8979, 0.243, 0.0815], ["O", "1a", 0.9717, 0.1525, 0.7528]], "relaxed_in": "r²SCAN+U (U = 2.3 eV on Co and 2.5 eV on Fe)", "starting_structure": "a calculated one from the Alexandria database"}, "ground_state": {"method": "r²SCAN+U", "program": "dft", "energy_above_hull_meV_per_atom": 68, "magnetic_order": "ferrimagnetic", "kind_of_order_is_decided_in_this_method": false}, "notes_on_the_results": {"notes": ["Electrons, whose edge lies at Γ: 4.91 mₑ at 5° from a, 22.1 at 18° from the normal to the ab plane and 51 at 19° from [1−1−1], with a harmonic mean of 11.2. Their density-of-states mass, that of one band with both spins which would hold as many carriers as all their valleys do, is 5.65 mₑ. At the edge's own wavevector, the next band of its spin lies 0.65 eV higher. Among the states within 0.1 eV of the edge, that vertical distance falls to about 0.55 eV. The other spin's edge lies about 0.16 eV higher.", "The gap of these bands, 0.47 eV, is well under HSE06's, 1.72, but HSE06 can overstate the gaps of such compounds, so either may be the nearer.", "The real crystal may be a metal, without these band edges.", "The remaining notes are on the crystal's structure and ground state.", "The crystal's structure is within 0.1 Å of space group R3.", "The crystal's relaxation began in space group R3 with 36 atoms in the primitive cell, and didn't keep that symmetry.", "The magnetic order is undecided, since the runs disagree on how the lowest states rank.", "Against the structure on which the magnetic orders were first compared, the lowest one's relaxation strains the crystal by up to 2.3% and shifts atoms by up to 0.09 Å."], "on_the_method": {"known_error": "We have no test on magnets or on bands as narrow as its electrons' and holes', whose masses depend strongly on the functional and the U, and whose real carriers often hop as small polarons."}}, "run_times": {"this_property": ["r²SCAN+U single point with band energies, 6 runs (36 atoms, 6×6×6 k-mesh, spin-polarised): from 5.1 min (bands at 1 k-point) to 14 min (bands at 299 k-points) on 16 vCPUs, summing to 49 min.", "BoltzTraP2, band interpolation and Boltzmann transport (36 atoms, 21 bands, 596 irreducible k-points): 12 s on 4 vCPUs (AMD EPYC).", "Together these used 13 vCPU-hours."]}}